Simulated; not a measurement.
{"material": "amorphous SiO₂/largely crystalline HfO₂ with an oxide layer of 50% Mo and 50% Yb", "family": "dipole layers between amorphous silica and largely crystalline hafnia", "design": {"dopant": "Yb", "codopant": "Mo", "share": 50}, "added_cations_1e14_per_cm2": {"Mo": 3.63, "Yb": 3.63}, "method": "Learned potentials made this structure. NEP89 quenched the two films, and PET-MAD relaxed them, and then, with every mass set to 25 u, melted the middle of the stack at 5000 K, held it at 3200 K for 4.5 ps, cooled it to 1400 K in 9 ps and then to 100 K, and relaxed it. r²SCAN in VASP at 420 eV (PAW, Γ point, dipole correction) then relaxed it for up to 12 steps, towards 0.12 eV/Å. Atoms tagged 0 stayed where the potentials put them, and those tagged 2 moved as one body. A threshold shift is the vacuum step of a blank, which is the same stack with a layer of HfO₂, less this stack's. The learned potential is poor for open 4f shells, so it melted Lu in place of Yb, and only the DFT relaxation tells the two apart. There Yb is trivalent, with its 4f electrons held in the core, so their levels are left out of the gap. Our DFT code has no PAW file of Eu, Gd or Yb with 4f in the core, so VASP calculated these cells. The undoped ones are our DFT code's.", "check_against_measurements": "This method missed its check: for six elements, differences between mean shifts were 0.32 V off, where 0.25 was allowed and predicting no change gives 0.44. That supports a large change's direction, and not its size. The other quantities are unchecked. No measured shift was compared for Mo. No measured shift was compared for Yb.", "limits": "There is no silicon channel, gate metal or fixed charge, and the layer was put at the interface by hand. The potentials have no explicit long-range electrostatics. PET-MAD's energies favour large dipoles more than r²SCAN's do, so it probably exaggerates differences between layers. The slab's free faces can set its gap. The melt's height is fixed by an assumed volume for each oxide, which the added thickness mostly repeats.", "note": "This is one small glass. Its step scatters from glass to glass by 0.6 to 1.2 V, depending on the layer, so only the mean of many is a prediction. A state's shares are of its weight inside VASP's PAW spheres, and another division would give other shares.", "zero_of_the_shifts": "The blank only adds HfO₂ to HfO₂, which should shift nothing, yet its vacuum step lies 0.26 ± 0.05 V from that of the stack with no layer, for an unknown cause. So the zero of these shifts is unsure by about that much, and those from the blank were mostly more negative than the measured ones. This layer's mean shift is negative from the blank and positive from the stack with no layer, so the calculation doesn't show which way it moves a threshold.", "threshold_shift_of_all_cells_V": {"mean": -0.118, "standard_error": 0.078, "cells": 128, "mean_from_the_stack_with_no_layer": 0.147}, "r2SCAN": {"vacuum_step_hafnia_less_silica_eV": -2.51, "slab_gap_eV": 2.62, "highest_filled_state_shares": {"O": 0.99, "Si": 0.01, "Hf": 0.0, "Mo": 0.0, "Yb": 0.0}, "lowest_empty_state_shares": {"O": 0.21, "Si": 0.01, "Hf": 0.01, "Mo": 0.69, "Yb": 0.09}, "threshold_shift_V": 0.918, "largest_force_left_eV_per_angstrom": 0.509, "dopants": {"Mo": {"effective_coordination_number": 4.03, "oxygen_bond_angstrom": 1.781, "share_of_its_oxygens_on_Si": 0.12, "share_of_its_oxygens_on_Hf": 0.24}, "Yb": {"effective_coordination_number": 4.86, "oxygen_bond_angstrom": 2.162, "share_of_its_oxygens_on_Si": 0.25, "share_of_its_oxygens_on_Hf": 0.25}}, "Si_O_Si_bridges": 46, "oxygens_on_one_Si": 5, "O_O_bonds": 0}, "structure_from_the_learned_potentials": {"cell_angstrom": [10.5, 10.5, 30.0], "elements": "O O O Si O Si O Si O O O Si Si O Si O Si O O Si O O O Si Si O O O Si Si O Si O Si O Si O Si O Si O O Si O Si O O O O Si O O O O O O O O O O Si O Si O Si O O O O O Si O O O O O Hf O Hf Hf Hf Hf O O O O Hf O O Hf O O Hf O O Hf O O Hf O O O Hf O O O O Hf O Hf Hf O O O Hf O Hf O Hf O Hf O O Hf O O O O O O O O O O Hf Hf O Hf O Hf O O Hf O O O O O Mo Yb O Yb Mo Mo O O O O O Yb O O O O Mo O O Yb O O", "tags": "00010110010111000001011011011100011010101001101101001010110000110101000111112111221121212222221222112111212122122211121211122221211211212212211211111111111111111111111111", "positions_angstrom": [[5.747, 2.725, 7.69], [1.735, 3.892, 5.721], [0.318, 4.396, 7.867], [6.208, 3.133, 9.146], [6.294, 5.914, 7.55], [4.754, 3.969, 11.521], [1.111, 3.989, 10.422], [0.259, 4.372, 6.24], [9.318, 0.576, 5.459], [7.887, 5.398, 12.533], [5.131, 6.697, 5.454], [9.607, 8.716, 11.163], [0.427, 5.022, 9.367], [9.652, 2.165, 12.537], [8.843, 1.992, 6.119], [10.344, 5.91, 5.837], [7.461, 5.685, 8.652], [9.013, 8.357, 6.099], [1.593, 8.544, 7.823], [6.791, 8.014, 10.576], [6.5, 4.325, 5.499], [5.607, 8.827, 9.853], [9.815, 10.0, 12.111], [5.953, 2.95, 6.1], [1.546, 7.951, 9.317], [6.494, 7.686, 12.152], [3.918, 0.04, 8.686], [9.526, 5.454, 10.167], [9.302, 5.795, 11.756], [4.215, 8.944, 9.047], [9.634, 3.344, 5.63], [9.035, 6.769, 6.301], [1.346, 0.962, 8.492], [1.631, 4.3, 11.956], [3.513, 2.084, 18.486], [6.416, 5.857, 5.92], [0.346, 8.621, 10.142], [2.049, 9.017, 6.341], [6.462, 1.744, 9.903], [10.226, 0.905, 8.522], [7.02, 6.539, 9.941], [4.352, 7.884, 7.792], [3.193, 3.701, 6.449], [1.337, 6.358, 9.224], [6.418, 6.199, 12.87], [0.735, 9.336, 5.483], [2.981, 8.382, 9.967], [5.238, 5.386, 12.114], [9.304, 1.963, 7.688], [6.178, 1.375, 11.46], [8.743, 6.346, 7.874], [9.842, 10.011, 7.796], [10.358, 4.878, 12.554], [4.4, 3.028, 5.536], [8.173, 8.841, 10.396], [3.531, 5.275, 6.93], [5.05, 3.959, 9.919], [3.202, 3.753, 11.799], [7.236, 1.981, 5.784], [2.794, 10.474, 6.448], [9.833, 9.723, 6.196], [7.792, 6.409, 5.346], [9.21, 0.949, 11.628], [7.607, 0.815, 11.941], [3.943, 6.858, 6.556], [9.68, 1.047, 10.053], [7.516, 4.09, 8.969], [9.552, 7.357, 12.032], [2.828, 7.73, 5.743], [3.059, 2.506, 7.571], [2.815, 0.906, 7.801], [5.874, 2.19, 17.291], [2.357, 2.884, 20.987], [5.694, 2.788, 12.17], [2.603, 5.571, 20.52], [7.663, 9.233, 19.703], [0.717, 5.542, 24.224], [4.526, 4.143, 19.562], [7.893, 3.954, 20.333], [0.642, 2.029, 20.501], [2.468, 8.206, 23.119], [7.716, 5.543, 24.224], [2.576, 0.919, 13.748], [2.441, 8.466, 21.024], [7.718, 6.795, 22.64], [5.828, 8.007, 21.063], [9.466, 8.206, 23.122], [6.17, 3.071, 21.071], [7.715, 4.071, 22.836], [5.964, 2.955, 23.126], [0.716, 9.321, 22.836], [9.465, 4.395, 24.651], [7.718, 0.29, 24.23], [7.714, 1.544, 22.648], [0.877, 2.12, 18.469], [0.716, 0.289, 24.23], [5.971, 9.643, 24.651], [2.466, 4.392, 24.654], [0.6, 9.277, 20.044], [1.906, 0.347, 20.159], [7.719, 9.324, 22.833], [9.082, 5.601, 20.616], [4.612, 5.848, 20.681], [9.773, 0.308, 20.541], [5.961, 1.587, 24.602], [5.362, 0.365, 20.234], [2.465, 6.835, 24.592], [0.573, 6.064, 20.557], [5.966, 6.838, 24.594], [4.215, 5.542, 24.222], [4.236, 9.153, 20.331], [4.213, 4.069, 22.834], [9.464, 9.641, 24.654], [9.468, 1.585, 24.602], [2.324, 0.535, 18.095], [9.683, 8.028, 20.994], [2.789, 7.289, 17.992], [2.464, 1.582, 24.605], [7.802, 7.304, 20.311], [5.964, 4.397, 24.648], [2.536, 3.922, 19.081], [8.094, 0.602, 16.449], [4.334, 7.247, 19.288], [2.464, 2.952, 23.129], [0.716, 6.794, 22.639], [4.217, 6.795, 22.639], [2.469, 9.64, 24.649], [10.498, 2.517, 15.388], [9.469, 6.836, 24.596], [3.08, 3.026, 15.551], [6.204, 5.207, 17.051], [0.716, 1.542, 22.647], [1.962, 5.97, 12.0], [3.477, 8.227, 13.259], [9.464, 2.954, 23.128], [5.365, 2.215, 19.381], [4.213, 1.543, 22.647], [5.969, 8.206, 23.12], [6.6, 5.606, 20.238], [4.218, 0.29, 24.229], [4.221, 9.322, 22.836], [9.381, 2.866, 21.093], [7.765, 0.408, 20.631], [0.716, 4.069, 22.837], [5.055, 0.292, 11.797], [8.215, 6.879, 18.241], [7.362, 2.798, 14.889], [6.051, 6.263, 14.412], [1.838, 2.187, 14.753], [9.305, 3.603, 13.942], [0.93, 7.462, 14.312], [4.232, 10.157, 13.49], [2.323, 6.892, 13.547], [7.932, 5.404, 17.251], [1.628, 0.796, 16.199], [5.574, 0.453, 14.986], [0.618, 4.322, 19.615], [3.568, 7.558, 16.26], [2.894, 5.325, 17.633], [10.124, 1.147, 17.028], [8.388, 4.041, 18.31], [3.4, 9.381, 18.472], [1.427, 3.362, 13.362], [8.817, 5.216, 15.761], [6.694, 1.512, 15.875], [0.481, 9.943, 18.145], [7.476, 1.877, 19.363], [4.52, 5.772, 15.804], [0.953, 7.379, 19.048], [2.955, 5.51, 14.438]]}, "structure_after_r2SCAN": {"cell_angstrom": [10.5, 10.5, 30.0], "elements": "O O O Si O Si O Si O O O Si Si O Si O Si O O Si O O O Si Si O O O Si Si O Si O Si O Si O Si O Si O O Si O Si O O O O Si O O O O O O O O O O Si O Si O Si O O O O O Si O O O O O Hf O Hf Hf Hf Hf O O O O Hf O O Hf O O Hf O O Hf O O Hf O O O Hf O O O O Hf O Hf Hf O O O Hf O Hf O Hf O Hf O O Hf O O O O O O O O O O Hf Hf O Hf O Hf O O Hf O O O O O Mo Yb O Yb Mo Mo O O O O O Yb O O O O Mo O O Yb O O", "tags": "00010110010111000001011011011100011010101001101101001010110000110101000111112111221121212222221222112111212122122211121211122221211211212212211211111111111111111111111111", "positions_angstrom": [[5.747, 2.725, 7.69], [1.735, 3.892, 5.721], [0.318, 4.396, 7.867], [6.257, 3.086, 9.141], [6.294, 5.914, 7.55], [4.872, 3.936, 11.519], [1.319, 4.02, 10.424], [0.259, 4.372, 6.24], [9.318, 0.576, 5.459], [8.009, 5.305, 12.315], [5.131, 6.697, 5.454], [9.657, 8.636, 11.18], [0.559, 4.988, 9.358], [10.468, 1.923, 12.638], [8.843, 1.992, 6.119], [10.344, 5.91, 5.837], [7.461, 5.685, 8.652], [9.013, 8.357, 6.099], [1.593, 8.544, 7.823], [6.813, 8.017, 10.584], [6.5, 4.325, 5.499], [5.623, 8.819, 9.859], [9.881, 9.913, 12.133], [5.953, 2.95, 6.1], [1.58, 7.939, 9.308], [6.568, 7.647, 12.168], [3.918, 0.04, 8.686], [9.666, 5.367, 10.161], [9.479, 5.676, 11.748], [4.232, 8.945, 9.045], [9.634, 3.344, 5.63], [9.035, 6.769, 6.301], [1.346, 0.962, 8.492], [1.815, 4.33, 11.985], [4.862, 1.932, 18.535], [6.416, 5.857, 5.92], [0.357, 8.576, 10.118], [2.049, 9.017, 6.341], [6.582, 1.718, 9.924], [10.226, 0.905, 8.522], [7.043, 6.549, 9.934], [4.352, 7.884, 7.792], [3.193, 3.701, 6.449], [1.435, 6.342, 9.202], [6.628, 6.104, 12.777], [0.735, 9.336, 5.483], [3.002, 8.383, 9.968], [5.337, 5.35, 12.135], [9.304, 1.963, 7.688], [6.526, 1.443, 11.528], [8.743, 6.346, 7.874], [9.842, 10.011, 7.796], [10.578, 4.747, 12.544], [4.4, 3.028, 5.536], [8.207, 8.832, 10.459], [3.531, 5.275, 6.93], [5.109, 3.908, 9.921], [3.335, 3.696, 11.802], [7.236, 1.981, 5.784], [2.794, 10.474, 6.448], [9.833, 9.723, 6.196], [7.792, 6.409, 5.346], [9.6, 0.974, 11.695], [8.047, 1.325, 12.05], [3.943, 6.858, 6.556], [9.816, 1.061, 10.08], [7.516, 4.09, 8.969], [9.692, 7.255, 12.028], [2.828, 7.73, 5.743], [3.059, 2.506, 7.571], [2.815, 0.906, 7.801], [7.143, 1.728, 17.357], [3.836, 2.671, 21.004], [5.795, 2.761, 12.186], [4.052, 5.383, 20.588], [9.17, 9.057, 19.713], [2.203, 5.345, 24.206], [6.022, 3.965, 19.601], [9.305, 3.758, 20.289], [2.075, 1.854, 20.485], [3.954, 8.009, 23.102], [9.202, 5.346, 24.206], [3.509, 1.157, 13.69], [3.921, 8.317, 21.015], [9.203, 6.598, 22.623], [7.314, 7.855, 21.055], [10.952, 8.009, 23.105], [7.654, 2.806, 21.066], [9.2, 3.874, 22.819], [7.449, 2.758, 23.108], [2.201, 9.124, 22.819], [10.95, 4.198, 24.634], [9.203, 0.093, 24.212], [9.2, 1.347, 22.631], [2.061, 1.749, 18.464], [2.202, 0.092, 24.213], [7.456, 9.446, 24.634], [3.952, 4.196, 24.636], [2.041, 9.088, 20.089], [3.307, 0.183, 20.124], [9.205, 9.127, 22.815], [10.522, 5.417, 20.432], [6.062, 5.707, 20.688], [11.223, 0.117, 20.561], [7.447, 1.39, 24.585], [6.852, 0.17, 20.256], [3.95, 6.638, 24.574], [2.004, 5.809, 20.596], [7.452, 6.641, 24.576], [5.701, 5.345, 24.204], [5.713, 8.987, 20.316], [5.698, 3.872, 22.816], [10.95, 9.444, 24.637], [10.953, 1.388, 24.585], [3.661, 0.397, 18.071], [11.119, 7.826, 21.02], [4.148, 7.221, 18.114], [3.949, 1.386, 24.587], [9.238, 7.124, 20.289], [7.449, 4.2, 24.63], [4.044, 3.78, 19.174], [9.31, 0.156, 16.361], [5.782, 7.101, 19.306], [3.95, 2.755, 23.111], [2.202, 6.597, 22.621], [5.702, 6.598, 22.621], [3.954, 9.443, 24.632], [11.47, 2.219, 15.566], [10.954, 6.639, 24.578], [3.955, 3.262, 15.509], [7.046, 5.185, 16.936], [2.202, 1.345, 22.629], [2.174, 5.982, 12.089], [3.754, 8.326, 13.264], [10.95, 2.758, 23.11], [6.777, 1.991, 19.402], [5.699, 1.346, 22.629], [7.455, 8.009, 23.102], [8.031, 5.406, 20.438], [5.704, 0.093, 24.212], [5.706, 9.125, 22.818], [10.81, 2.699, 21.08], [9.218, 0.236, 20.637], [2.202, 3.872, 22.819], [5.728, 0.127, 12.004], [9.203, 6.728, 18.201], [8.327, 2.392, 14.921], [6.503, 6.09, 14.352], [2.729, 2.272, 14.796], [10.17, 3.315, 14.123], [1.225, 7.604, 14.336], [4.965, 9.969, 13.705], [2.61, 6.978, 13.58], [8.77, 5.298, 17.192], [2.916, 0.726, 16.157], [6.564, 0.058, 15.101], [2.099, 4.032, 19.676], [4.602, 7.405, 16.308], [4.191, 5.221, 17.773], [11.364, 0.653, 17.069], [9.248, 3.935, 18.256], [4.834, 9.278, 18.498], [1.873, 3.506, 13.611], [9.667, 5.051, 15.704], [7.838, 1.028, 15.895], [1.974, 9.599, 18.136], [8.934, 1.658, 19.325], [5.099, 5.453, 15.723], [2.342, 7.152, 19.162], [3.276, 5.749, 14.629]]}, "run_times": ["melt and quench of 2 cells with the learned potential PET-MAD, 64 runs (170 atoms): 2,215 to 4,688 s each on 4 vCPUs (AMD EPYC, Intel Xeon).", "r²SCAN relaxation in VASP, 128 runs (170 atoms): 1,305 to 7,396 s each on 16 vCPUs (AMD EPYC, Intel Xeon).", "HSE06 single point in VASP, 4 runs (170 atoms): 1,923 to 3,424 s each on 16 vCPUs (AMD EPYC, Intel Xeon)."]}